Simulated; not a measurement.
{"formula": "Ba6As2NTe", "space_group": "P2_1/c", "property": "relaxed structure and formation energy", "method": {"name": "r²SCAN+rVV10", "program": "dft"}, "notes": ["A learned potential took the relaxation's first steps, and DFT finished it. No distortion of lower symmetry was looked for, except any that an order of spins or orbitals brings, so the crystal may be unstable against one.", "The values with spin–orbit coupling rest on a further run, with no atom moved and the spins started along c. All the others leave it out.", "The hull is built from a list of measured and predicted phases of these elements, in the same method. Most of those were relaxed by a learned potential and then loosely by DFT, which in a few left the potential's cell as it was.", "The states at the Fermi level are averaged over about 0.1 eV.", "A label such as Ba1 counts that element's sites, in the structure's order.", "Our list of phases has no other structure of this formula, so none was compared."], "caution": "Some of these results are doubtful; see the notes after them.", "values": {"formation_energy_eV_per_atom": -1.195, "energy_above_hull_meV_per_atom": 113, "cohesive_energy_eV_per_atom": 3.87, "band_gap_eV": 0.0, "states_at_fermi_level_per_eV_per_atom": 0.23, "unenhanced_sommerfeld_coefficient_mJ_per_K2_per_mol_of_atoms": 0.54, "density_g_per_cm3": 5.03, "volume_Å3_per_atom": 36.82, "magnetic_order": "ferromagnetic", "kind_of_order_is_decided_in_this_method": false, "net_moment_μB_per_formula_unit": 0.97, "formation_energy_with_spin_orbit_eV_per_atom": -1.195, "band_gap_with_spin_orbit_eV": 0.0, "states_at_fermi_level_with_spin_orbit_per_eV_per_atom": 0.23, "dimensions_of_bonding": 3, "is_polar": false, "nearest_neighbours_Å": {"Ba–N": 2.72, "Ba–As": 3.27, "Ba–Te": 3.34}, "neighbours": {"Ba1": "1 N at 2.84 Å, 1 Te at 3.35 Å, 3 As (1 at 3.41, 1 at 3.49 and 1 at 3.94 Å) and 2 Ba at 3.84 and 3.86 Å", "Ba2": "1 N at 2.72 Å, 3 As (1 at 3.27, 1 at 3.40 and 1 at 4.24 Å), 1 Te at 3.43 Å and 5 Ba at 3.84 to 4.05 Å", "Ba3": "1 N at 2.79 Å, 2 As at 3.31 and 3.35 Å and 1 Te at 3.34 Å [BaNAs₂Te, with angles of 85 to 138°]", "As": "8 Ba (6 at 3.27 to 3.49 and 2 at 3.94 to 4.24 Å)", "N": "6 Ba (2 at 2.72, 2 at 2.79 and 2 at 2.84 Å)", "Te": "6 Ba (2 at 3.34, 2 at 3.35 and 2 at 3.43 Å)"}, "lowest_mixture_of_other_formulas": [{"formula": "Ba5As3", "space_group": "P6_3/mcm", "share_of_atoms": 0.533, "formation_energy_eV_per_atom": -1.288, "structure_is_from": "the Materials Project"}, {"formula": "Ba6N2Te3", "space_group": "R-3c", "share_of_atoms": 0.367, "formation_energy_eV_per_atom": -1.518, "structure_is_by_analogy": true}, {"formula": "Ba2N", "space_group": "R-3m", "share_of_atoms": 0.1, "formation_energy_eV_per_atom": -0.637, "structure_is_from": "the Materials Project"}], "energy_above_that_mixture_meV_per_atom": 113}, "structure": {"cell": {"a": 7.608, "b": 8.6, "c": 13.465, "beta": 123.29}, "sites": [["Ba", "4e", 0.0759, 0.2107, 0.4284], ["Ba", "4e", 0.2181, 0.6607, 0.4275], ["Ba", "4e", 0.3673, 0.0552, 0.2213], ["As", "4e", 0.1985, 0.1005, 0.7448], ["N", "2a", 0, 0, 0], ["Te", "2d", 0.5, 0, 0.5]], "relaxed_in": "r²SCAN+rVV10", "before_relaxation": {"source": "a calculated one from the Alexandria database", "space_group": "P2_1/c", "cell": {"a": 7.716, "b": 8.627, "c": 13.674, "beta": 121.9}, "sites": [["Ba", "4e", 0.0814, 0.2109, 0.4304], ["Ba", "4e", 0.2104, 0.6621, 0.421], ["Ba", "4e", 0.3689, 0.0526, 0.2227], ["As", "4e", 0.1943, 0.1002, 0.7397], ["N", "2a", 0, 0, 0], ["Te", "2d", 0.5, 0, 0.5]]}}, "notes_on_the_results": {"notes": ["A rougher run with slight opposed spins ended close enough in energy to parallel spins that those may not be the lowest, so the kind of order isn't decided.", "Through their 3 As, 1 N and 1 Te, Ba1 and Ba2 each share edges with 9 Ba, and corners with 13 Ba (Ba–N/As/Te–Ba 88 to 180°). Through its 2 As, 1 N and 1 Te, Ba3 shares edges with 6 Ba, and corners with 12 Ba (Ba–N/As/Te–Ba 88 to 180°).", "The formation energy is relative to bcc Ba, grey As, N₂ molecules and trigonal Te.", "DFT often gives a metal weak moments that the real one lacks, so this one's may not be real.", "It has no gap, as the valence and conduction bands overlap, by at least 0.37 eV.", "With spin–orbit coupling it has no gap, as the valence and conduction bands, of both spins together, overlap by at least 0.17 eV. Without it there is none, as they overlap by at least 0.21 eV. The two overlaps come from different k-points, so a change in them needn't all be the coupling's."], "on_the_method": {"known_error": "On compounds with a large volume per atom in our tests, it missed measured formation enthalpies by 0.06 eV per atom and volumes by 1.7% on average. Its competing phases and elements may have used any of our builds. Put on one zero, their energies agreed within 0.13 meV per atom in nine of ten, but about one magnetic run in fifty ended in another state."}}, "run_times": {"relaxation_and_ground_state": ["The learned potential PET-MAD, first guess at the structure, which DFT may not use (20 atoms): 12 s on 4 vCPUs (AMD EPYC).", "r²SCAN+rVV10 single point, 9 runs (20 atoms): from 11 s (12 k-points, spin-polarised) to 1.9 min (72 k-points, spin-polarised, light settings) on 16 vCPUs, summing to 7.7 min.", "r²SCAN+rVV10 relaxation, 5 runs (20 atoms): from 39 s (120 k-points, 2 steps) to 2.3 min (60 k-points, spin-polarised, 7 steps) on 16 vCPUs (Intel Xeon), summing to 6.7 min.", "r²SCAN+rVV10 single point with band energies, 4 runs (20 atoms, 120 k-points, spin-polarised): from 75 s (bands at 23 k-points) to 2.3 min (bands at 133 k-points) on 16 vCPUs (Intel Xeon), summing to 6.8 min.", "r²SCAN+rVV10 single point with density of states (20 atoms, 36 k-points, 288-point k-mesh for the density of states, spin-polarised): 1.8 min on 16 vCPUs (Intel Xeon).", "r²SCAN+rVV10+SOC single point with density of states (20 atoms, 36 k-points, 288-point k-mesh for the density of states): 4.0 min on 16 vCPUs (Intel Xeon).", "r²SCAN+rVV10+SOC single point with band energies (20 atoms, 36 k-points, bands at 20 k-points): 2.1 min on 16 vCPUs (Intel Xeon).", "Together these used 7.8 vCPU-hours."]}}